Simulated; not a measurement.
{"formula": "NbP2S6", "space_group": "P1", "property": "magnetic ordering temperature, exchange couplings and magnons", "method": {"name": "r²SCAN+rVV10 fit to collinear orders' energies, with a classical Monte Carlo", "program": "The DFT code and UppASD 6.0.2", "known_error": "On insulators in our tests, it came within a quarter of the measured ordering temperature for 8 of 17, and was mostly too high."}, "notes": ["These values belong to the calculated collinear order, which may well not be the real one, and another order would have others.", "The couplings are from the energies of collinear orders, with the relaxed crystal held. 20 runs were made, in cells of up to 36 atoms. The k-meshes have 24 to 60 points.", "The Curie–Weiss temperature is much rougher than an ordering temperature, and can have the wrong sign where couplings compete.", "A coupling's neighbours are the number of such pairs that an atom of its first site has, on average.", "With the same couplings, quantum spins S would have mean-field and Curie–Weiss temperatures (S + 1)/S times as large as these classical ones.", "The remaining notes are on the crystal's structure and ground state.", "Without a U, the gap in r²SCAN+rVV10 of a compound with moments on an open d shell can be several times too narrow.", "r²SCAN+rVV10 can choose the wrong magnetic order, or give one to a crystal that really has none."], "caution": "Some of these results are doubtful; see the notes after them.", "structure": {"cell": {"a": 5.988, "b": 6.06, "c": 7.207, "alpha": 65.69, "beta": 65.79, "gamma": 60.43}, "sites": [["Nb", "1a", 0, 0, 0], ["P", "1a", 0.6274, 0.5848, 0.1709], ["P", "1a", 0.7315, 0.6981, 0.8272], ["S", "1a", 0.0767, 0.3885, 0.7439], ["S", "1a", 0.2592, 0.868, 0.252], ["S", "1a", 0.4226, 0.7434, 0.7506], ["S", "1a", 0.6164, 0.2216, 0.2549], ["S", "1a", 0.7933, 0.033, 0.7456], ["S", "1a", 0.9172, 0.5774, 0.2479]], "relaxed_in": "r²SCAN+rVV10", "starting_structure": "a calculated one from the Alexandria database"}, "values": {"curie_temperature_K": null, "mean_field_temperature_K": null, "curie_weiss_temperature_K": 11, "model_keeps_the_order": null, "magnon_bandwidth_meV": null, "mean_spins_with_what_they_induce_μB": {"Nb": 1.0}, "chief_couplings": [{"pair": "Nb–Nb", "distance_Å": 5.99, "neighbours": 2, "J_meV": 1.04}, {"pair": "Nb–Nb", "distance_Å": 6.06, "neighbours": 2, "J_meV": -0.16}, {"pair": "Nb–Nb", "distance_Å": 6.06, "neighbours": 2, "J_meV": -0.1}, {"pair": "Nb–Nb", "distance_Å": 7.21, "neighbours": 2, "J_meV": 0.13}, {"pair": "Nb–Nb", "distance_Å": 7.24, "neighbours": 2, "J_meV": 0.13}, {"pair": "Nb–Nb", "distance_Å": 7.26, "neighbours": 2, "J_meV": 0.36}]}, "ground_state": {"method": "r²SCAN+rVV10", "program": "dft", "energy_above_hull_meV_per_atom": 39, "magnetic_order": "ferromagnetic", "kind_of_order_is_decided_in_this_method": false}, "notes_on_the_results": {"notes": ["They are fitted to E = −Σ J e·e over pairs of unit vectors, so a positive J favours parallel spins. There are 7 couplings, out to 9.4 Å, which take in those of longer bonds. Of the couplings, 1 is too small to tell from none, and taken as none. The fit misses the energies by 0.06 meV per spin, where those energies span 2.9 meV per spin. So large a misfit could hide weak couplings that matter, so the results are rough.", "All of one atom's couplings add up to: Nb +2.81 meV.", "Cooled in UppASD, the model ends in a spiral with a period of about 17 Å, 0.08 meV per spin below this order. That gain is 5.6% of the cooled state's energy. In that state the Nb–Nb pairs at 6.06 Å that are parallel in this order have a mean cosine of −0.35, and the Nb–Nb pairs at 7.26 Å that are parallel in this order have a mean cosine of +0.70. The gain is under twice what the fit misses its own energies by, so it doesn't show which state is really lower.", "In a classical Monte Carlo (UppASD) the cooled state orders at 5.9 K, against 11 K in mean field. Since that state isn't the collinear order that was calculated, neither of its temperatures is given as a value.", "The remaining notes are on the crystal's structure and ground state.", "The crystal's relaxation began in space group R3 with 9 atoms in the primitive cell, and didn't keep that symmetry.", "The magnetic order is undecided, since the lowest states are too close to rank with confidence."]}, "run_times": {"this_property": ["r²SCAN+rVV10 single point, 20 runs (spin-polarised): from 11 s (18 atoms, 48 k-points) to 29 s (36 atoms, 24 k-points) on 16 vCPUs (AMD EPYC), summing to 5.6 min.", "UppASD, classical Heisenberg Monte Carlo temperature scan with the model's ground state (1 spin and 6 couplings per cell, supercells of some thousands of spins): 32 s on 16 vCPUs (AMD EPYC).", "Together these used 98 vCPU-minutes."]}}